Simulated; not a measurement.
{"formula": "AgHg2O2(NO3)", "space_group": "Pnma", "property": "Bader charges", "method": {"name": "r²SCAN+rVV10, with Bader's analysis of the density", "program": "our DFT code", "known_error": "In our tests on over 100 crystals, our DFT code's and VASP's mean charges of an element differed by 0.01 e in the median, and by about 0.3 e at most, in perchlorates, where our DFT code's match a calculation with all the electrons."}, "notes": ["Sites are numbered by element in the order of the structure's list, and are given only where an element's atoms differ by 0.05 e or more.", "A Bader charge is not an oxidation state: in a salt it's usually smaller, and in an alloy it also counts how the atoms share the space.", "Our own script averages the atoms' charges, and gives any maximum of the density on a bond between two like atoms of a non-metal or metalloid to those atoms.", "The values leave out spin–orbit coupling.", "The remaining notes are on the crystal's structure and ground state.", "r²SCAN+rVV10 puts Cu's and Ag's filled d levels too high, so such a compound's gap is typically 0.8 to 1.5 eV too narrow, and can close."], "structure": {"cell": {"a": 6.039, "b": 6.719, "c": 12.431}, "sites": [["Ag", "4c", 0.2857, 0.25, 0.1505], ["Hg", "8d", 0.2055, 0.4992, 0.3971], ["N", "4c", 0.2941, 0.25, 0.6445], ["O", "4c", 0.1671, 0.25, 0.7235], ["O", "4c", 0.3305, 0.25, 0.3276], ["O", "4c", 0.395, 0.25, 0.9744], ["O", "8d", 0.1412, 0.5891, 0.1036]], "relaxed_in": "r²SCAN+rVV10", "starting_structure": "a measured one from the Crystallography Open Database"}, "values": {"mean_charges_e": {"Ag": 0.69, "Hg": 1.01, "N": 0.9, "O": -0.72}, "charges_of_unlike_sites_e": {"O1": -0.56, "O2": -0.93, "O3": -0.95, "O4": -0.58}, "mean_basin_volumes_Å3": {"Ag": 18.6, "Hg": 20.1, "N": 5.0, "O": 12.4}}, "ground_state": {"method": "r²SCAN+rVV10", "program": "our DFT code", "energy_above_hull_meV_per_atom": 0, "magnetic_order": "none"}, "run_times": {"this_property": ["Our DFT code, r²SCAN+rVV10 single point with Bader charges (36 atoms, 72 k-points): 30 s on 16 vCPUs (AMD EPYC)."]}}